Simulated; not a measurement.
{"formula": "SrMnSn2Br8", "space_group": "P2/m", "property": "altermagnetism and spin splitting", "method": {"name": "r²SCAN+U+rVV10 (U = 1.7 eV on Mn)", "program": "dft", "known_error": "Its classing of a given order agreed with a second analysis for all 137 antiferromagnets in our tests, so it is as sure as the calculated order and structure."}, "notes": ["In the calculated order, spins are opposed in all of the Mn–Mn pairs at 6.57 Å and in none at 6.95 Å. The real crystal's pattern can be another.", "The values leave out spin–orbit coupling.", "The remaining notes are on the crystal's structure and ground state.", "In our tests on five chlorides and bromides, the gap in r²SCAN with a U was up to 1.5 eV too narrow.", "r²SCAN+U+rVV10 can choose the wrong magnetic order, or give one to a crystal that really has none."], "values": {"is_altermagnet": false, "largest_spin_moment_within_a_sphere_μB": 4.56}, "structure": {"cell": {"a": 6.574, "b": 8.635, "c": 6.948, "beta": 90.51}, "sites": [["Sr", "1a", 0, 0, 0], ["Mn", "1b", 0, 0.5, 0], ["Sn", "2l", 0.5, 0.2633, 0.5], ["Br", "2m", 0.2541, 0, 0.6411], ["Br", "2n", 0.2273, 0.5, 0.6721], ["Br", "4o", 0.242, 0.2762, 0.1455]], "relaxed_in": "r²SCAN+U+rVV10 (U = 1.7 eV on Mn)", "starting_structure": "a calculated one from the Alexandria database"}, "ground_state": {"method": "r²SCAN+U+rVV10", "program": "dft", "energy_above_hull_meV_per_atom": 65, "magnetic_order": "antiferromagnetic"}, "notes_on_the_results": {"notes": ["It isn't an altermagnet, since a translation takes one spin's atoms to the other's, which makes the two spins' bands the same at every k-point. None of the orders that were searched is one."]}}